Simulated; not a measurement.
{"material": "amorphous SiO₂/largely crystalline HfO₂ with an oxide layer of 75% Lu and 25% Pm", "family": "dipole layers between amorphous silica and largely crystalline hafnia", "design": {"dopant": "Pm", "codopant": "Lu", "share": 75}, "added_cations_1e14_per_cm2": {"Lu": 5.44, "Pm": 1.81}, "method": "Learned potentials made this structure. NEP89 quenched the two films, and PET-MAD relaxed them, and then, with every mass set to 25 u, melted the middle of the stack at 5000 K, held it at 3200 K for 4.5 ps, cooled it to 1400 K in 9 ps and then to 100 K, and relaxed it. r²SCAN in our DFT code at 500 eV (PAW, Γ point, dipole correction) then relaxed it for up to 12 steps, towards 0.12 eV/Å. Atoms tagged 0 stayed where the potentials put them, and those tagged 2 moved as one body. The undoped stacks' and crystalline oxides' values were calculated beforehand in our DFT code, with the same PAW files. A threshold shift is the vacuum step of a blank, which is the same stack with a layer of HfO₂, less this stack's. The learned potential is poor for open 4f shells, so it melted La in place of Pm, and only the DFT relaxation tells the two apart. There Pm is trivalent, with its 4f electrons held in the core, so their levels are left out of the gap.", "check_against_measurements": "This method missed its check: for six elements, differences between mean shifts were 0.32 V off, where 0.25 was allowed and predicting no change gives 0.44. That supports a large change's direction, and not its size. The other quantities are unchecked. No measured shift was compared for Lu. No measured shift was compared for Pm.", "limits": "There is no silicon channel, gate metal or fixed charge, and the layer was put at the interface by hand. The potentials have no explicit long-range electrostatics. PET-MAD's energies favour large dipoles more than r²SCAN's do, so it probably exaggerates differences between layers. The slab's free faces can set its gap. The melt's height is fixed by an assumed volume for each oxide, which the added thickness mostly repeats.", "note": "This is one small glass. Its step scatters from glass to glass by 0.6 to 1.2 V, depending on the layer, so only the mean of many is a prediction. A state's shares are as our DFT code divides it among the atoms, and another division would give other shares.", "caution": "Some of these results are doubtful; see the notes after them.", "zero_of_the_shifts": "The blank only adds HfO₂ to HfO₂, which should shift nothing, yet its vacuum step lies 0.26 ± 0.05 V from that of the stack with no layer, for an unknown cause. So the zero of these shifts is unsure by about that much, and those from the blank were mostly more negative than the measured ones.", "threshold_shift_of_all_cells_V": {"mean": -0.288, "standard_error": 0.068, "cells": 128, "mean_from_the_stack_with_no_layer": -0.024}, "r2SCAN": {"vacuum_step_hafnia_less_silica_eV": -1.323, "slab_gap_eV": 4.331, "highest_filled_state_shares": {"Si": 0.0, "O": 0.91, "Hf": 0.05, "Pm": 0.0, "Lu": 0.03}, "lowest_empty_state_shares": {"Si": 0.01, "O": 0.41, "Hf": 0.58, "Pm": 0.0, "Lu": 0.0}, "threshold_shift_V": 0.702, "largest_force_left_eV_per_angstrom": 0.099, "dopants": {"Lu": {"effective_coordination_number": 5.62, "oxygen_bond_angstrom": 2.238, "share_of_its_oxygens_on_Si": 0.63, "share_of_its_oxygens_on_Hf": 0.41}, "Pm": {"effective_coordination_number": 4.85, "oxygen_bond_angstrom": 2.315, "share_of_its_oxygens_on_Si": 0.55, "share_of_its_oxygens_on_Hf": 0.27}}, "Si_O_Si_bridges": 37, "oxygens_on_one_Si": 23, "O_O_bonds": 0}, "structure_from_the_learned_potentials": {"cell_angstrom": [10.5, 10.5, 29.0], "elements": "Si O O Si Si O O O O Si O O O Si O Si O Si O O O O Si O Si Si Si Si O O Si O O O Si Si Si Si O O O O Si O O O Si O O O O O O O O Si O O O O O O O O O Si O Si O Si O Si O O O Hf O O Hf O Hf Hf Hf O O Hf Hf O Hf O O O Hf O Hf O O O O O Hf Hf O O Hf O Hf O O O O O O Hf Hf O O Hf O O O O O Hf O Hf O O O Hf O Hf O O O Hf Hf O O Hf O O O O Pm O O Lu O O O Lu O O Lu Lu O Lu Pm Lu O O O O", "tags": "01111010111010101101110001110011001101001000010100111111110111100010000121221121212121122221121111212221221111211112212212112222221221121211212111111111111111111111", "positions_angstrom": [[6.169, 8.598, 8.526], [7.407, 9.8, 11.581], [9.96, 3.199, 9.815], [8.425, 0.639, 11.48], [5.46, 0.729, 15.391], [3.147, 6.063, 6.767], [0.071, 5.813, 10.57], [7.966, 6.501, 6.024], [5.522, 7.92, 9.865], [7.762, 8.331, 12.288], [6.197, 2.212, 15.171], [3.481, 0.656, 8.187], [5.363, 4.632, 13.624], [1.668, 5.991, 7.457], [6.33, 7.566, 12.412], [1.436, 3.488, 6.158], [4.033, 1.444, 13.365], [8.927, 5.822, 15.382], [7.749, 8.847, 8.717], [3.047, 7.629, 13.881], [5.105, 1.003, 10.201], [1.813, 7.687, 11.462], [9.06, 3.06, 6.504], [9.16, 4.525, 7.148], [2.323, 1.757, 8.374], [0.019, 4.233, 10.962], [4.157, 4.857, 12.572], [0.956, 7.133, 10.19], [2.502, 4.258, 5.145], [5.231, 5.897, 5.367], [8.912, 7.925, 9.445], [7.299, 1.736, 11.915], [0.892, 1.212, 8.896], [1.892, 6.64, 8.937], [5.105, 7.572, 11.37], [3.918, 2.616, 19.893], [6.396, 6.218, 6.511], [2.502, 1.032, 12.968], [6.425, 4.864, 7.448], [9.197, 1.808, 7.537], [3.736, 3.729, 18.545], [5.918, 7.503, 7.366], [6.14, 3.351, 6.871], [2.119, 2.193, 6.822], [5.834, 2.175, 7.941], [2.9, 2.959, 9.282], [3.899, 4.96, 5.794], [2.122, 9.946, 12.941], [10.445, 3.09, 5.563], [4.702, 3.563, 6.122], [7.938, 5.608, 14.174], [2.949, 4.781, 13.692], [10.472, 8.365, 9.73], [1.588, 3.952, 11.345], [4.304, 6.194, 11.638], [2.792, 2.987, 10.871], [4.128, 3.626, 11.515], [8.924, 0.781, 9.939], [7.493, 2.953, 5.989], [4.159, 8.851, 11.828], [8.458, 7.578, 11.002], [1.468, 1.766, 13.958], [8.786, 4.56, 16.458], [9.209, 6.753, 8.355], [0.376, 6.528, 6.536], [5.028, 0.92, 8.605], [9.63, 0.445, 12.477], [9.854, 1.72, 9.019], [5.696, 10.062, 8.105], [9.309, 6.097, 6.906], [1.32, 4.409, 7.518], [2.707, 8.482, 12.567], [7.421, 10.114, 22.037], [4.299, 1.142, 19.224], [2.167, 2.379, 23.803], [5.671, 3.75, 22.328], [4.756, 4.911, 16.426], [7.413, 5.691, 18.401], [3.923, 6.334, 23.431], [0.629, 3.775, 18.407], [2.171, 3.749, 22.33], [5.536, 10.079, 18.629], [9.17, 9.0, 22.33], [7.258, 0.428, 19.08], [5.673, 5.188, 23.854], [7.648, 2.223, 19.748], [9.293, 10.267, 18.628], [7.419, 7.588, 21.846], [0.423, 6.335, 23.431], [0.418, 7.587, 21.846], [9.17, 7.63, 23.804], [5.682, 8.778, 20.199], [7.317, 8.82, 15.73], [5.672, 10.438, 23.853], [4.133, 6.546, 15.232], [1.026, 9.595, 15.551], [9.133, 8.818, 20.111], [9.132, 3.654, 20.164], [2.168, 7.628, 23.806], [2.32, 6.269, 19.37], [2.17, 8.999, 22.332], [7.422, 6.335, 23.43], [3.915, 7.587, 21.847], [2.092, 8.729, 20.239], [0.421, 1.086, 23.428], [0.421, 10.113, 22.04], [0.331, 2.246, 19.729], [5.323, 6.299, 19.476], [0.223, 8.738, 18.036], [6.857, 3.094, 18.028], [0.417, 2.337, 21.844], [9.278, 6.363, 19.849], [2.108, 3.765, 16.001], [9.337, 4.891, 18.433], [7.404, 7.366, 19.594], [9.171, 10.438, 23.854], [3.914, 2.337, 21.844], [3.773, 7.602, 19.744], [0.422, 4.864, 22.041], [2.171, 10.437, 23.854], [0.774, 0.646, 18.668], [5.668, 2.38, 23.799], [7.302, 8.595, 18.004], [2.138, 4.888, 17.682], [2.174, 5.187, 23.855], [3.921, 1.086, 23.429], [9.168, 2.38, 23.8], [3.921, 4.863, 22.04], [5.668, 7.63, 23.802], [9.171, 3.751, 22.328], [3.968, 1.135, 15.929], [7.422, 1.086, 23.427], [3.92, 10.113, 22.04], [9.169, 2.016, 18.178], [0.018, 5.801, 14.93], [5.67, 9.001, 22.329], [0.488, 7.497, 19.606], [7.416, 2.339, 21.843], [0.336, 6.15, 17.82], [5.625, 4.652, 18.288], [9.172, 5.188, 23.854], [9.292, 0.986, 20.335], [7.422, 4.866, 22.038], [6.016, 10.202, 14.264], [7.602, 3.614, 13.306], [9.433, 2.488, 14.758], [8.723, 10.465, 16.22], [0.727, 3.856, 14.212], [3.95, 8.867, 18.155], [2.408, 1.515, 11.418], [8.789, 7.312, 16.08], [4.024, 3.224, 15.112], [6.087, 10.432, 16.685], [5.656, 7.667, 15.629], [10.169, 0.399, 14.472], [0.562, 7.598, 16.144], [5.497, 3.338, 20.192], [8.115, 2.21, 16.412], [2.32, 10.368, 17.254], [5.514, 0.443, 12.112], [2.604, 6.659, 16.498], [2.295, 2.856, 20.273], [8.315, 8.613, 13.777], [9.787, 4.019, 12.38]]}, "structure_after_r2SCAN": {"cell_angstrom": [10.5, 10.5, 29.0], "elements": "Si O O Si Si O O O O Si O O O Si O Si O Si O O O O Si O Si Si Si Si O O Si O O O Si Si Si Si O O O O Si O O O Si O O O O O O O O Si O O O O O O O O O Si O Si O Si O Si O O O Hf O O Hf O Hf Hf Hf O O Hf Hf O Hf O O O Hf O Hf O O O O O Hf Hf O O Hf O Hf O O O O O O Hf Hf O O Hf O O O O O Hf O Hf O O O Hf O Hf O O O Hf Hf O O Hf O O O O Pm O O Lu O O O Lu O O Lu Lu O Lu Pm Lu O O O O", "tags": "01111010111010101101110001110011001101001000010100111111110111100010000121221121212121122221121111212221221111211112212212112222221221121211212111111111111111111111", "positions_angstrom": [[6.169, 8.598, 8.526], [7.426, 9.8, 11.542], [9.955, 3.215, 9.762], [8.448, 0.631, 11.463], [5.483, 0.728, 15.299], [3.147, 6.063, 6.767], [0.071, 5.81, 10.544], [7.966, 6.501, 6.024], [5.534, 7.903, 9.846], [7.773, 8.333, 12.259], [6.207, 2.211, 15.041], [3.481, 0.656, 8.187], [5.439, 4.538, 13.48], [1.668, 5.991, 7.457], [6.325, 7.602, 12.401], [1.436, 3.488, 6.158], [4.02, 1.472, 13.304], [8.965, 5.845, 15.227], [7.749, 8.847, 8.717], [3.08, 7.656, 13.821], [5.103, 1.038, 10.188], [1.801, 7.682, 11.447], [9.06, 3.06, 6.504], [9.16, 4.525, 7.148], [2.323, 1.757, 8.374], [-0.032, 4.236, 10.927], [4.208, 4.842, 12.489], [0.945, 7.139, 10.174], [2.502, 4.258, 5.145], [5.231, 5.897, 5.367], [8.907, 7.923, 9.436], [7.349, 1.738, 11.937], [0.892, 1.212, 8.896], [1.892, 6.64, 8.937], [5.115, 7.587, 11.349], [3.998, 2.668, 19.732], [6.396, 6.218, 6.511], [2.505, 1.038, 12.894], [6.425, 4.864, 7.448], [9.197, 1.808, 7.537], [3.812, 3.76, 18.374], [5.918, 7.503, 7.366], [6.14, 3.351, 6.871], [2.119, 2.193, 6.822], [5.834, 2.175, 7.941], [2.844, 3.002, 9.252], [3.899, 4.96, 5.794], [2.126, 9.958, 12.87], [10.445, 3.09, 5.563], [4.702, 3.563, 6.122], [7.936, 5.642, 14.057], [3.019, 4.804, 13.622], [10.461, 8.374, 9.723], [1.512, 3.904, 11.408], [4.328, 6.201, 11.591], [2.74, 3.004, 10.842], [4.09, 3.642, 11.419], [8.908, 0.788, 9.916], [7.493, 2.953, 5.989], [4.159, 8.868, 11.763], [8.448, 7.55, 10.983], [1.468, 1.776, 13.88], [8.861, 4.581, 16.304], [9.209, 6.753, 8.355], [0.376, 6.528, 6.536], [5.028, 0.92, 8.605], [9.69, 0.401, 12.401], [9.854, 1.72, 9.019], [5.696, 10.062, 8.105], [9.309, 6.097, 6.906], [1.32, 4.409, 7.518], [2.717, 8.499, 12.509], [7.503, 10.167, 21.86], [4.385, 1.189, 19.088], [2.249, 2.432, 23.626], [5.753, 3.803, 22.151], [4.826, 4.927, 16.272], [7.485, 5.724, 18.258], [4.005, 6.387, 23.254], [0.7, 3.837, 18.291], [2.252, 3.802, 22.153], [5.601, 10.148, 18.486], [9.252, 9.053, 22.153], [7.355, 0.458, 18.902], [5.755, 5.241, 23.677], [7.743, 2.244, 19.591], [9.408, 10.307, 18.436], [7.501, 7.641, 21.669], [0.505, 6.388, 23.254], [0.5, 7.64, 21.669], [9.252, 7.683, 23.627], [5.755, 8.832, 20.028], [7.378, 8.807, 15.664], [5.754, 10.492, 23.676], [4.204, 6.573, 15.136], [1.123, 9.614, 15.432], [9.219, 8.863, 19.924], [9.201, 3.697, 20.002], [2.25, 7.682, 23.629], [2.398, 6.312, 19.232], [2.252, 9.052, 22.155], [7.504, 6.388, 23.253], [3.997, 7.64, 21.67], [2.174, 8.78, 20.062], [0.503, 1.139, 23.251], [0.502, 10.166, 21.863], [0.416, 2.282, 19.555], [5.386, 6.345, 19.297], [0.352, 8.775, 17.868], [6.924, 3.124, 17.882], [0.499, 2.39, 21.667], [9.357, 6.403, 19.688], [2.125, 3.804, 15.873], [9.408, 4.934, 18.272], [7.482, 7.399, 19.435], [9.252, 10.491, 23.677], [3.996, 2.39, 21.668], [3.85, 7.651, 19.57], [0.504, 4.917, 21.864], [2.253, 10.49, 23.677], [0.872, 0.721, 18.445], [5.75, 2.433, 23.622], [7.362, 8.6, 17.839], [2.203, 4.914, 17.554], [2.255, 5.24, 23.678], [4.003, 1.139, 23.252], [9.25, 2.433, 23.623], [4.003, 4.916, 21.863], [5.75, 7.683, 23.625], [9.253, 3.804, 22.151], [3.994, 1.094, 15.881], [7.503, 1.14, 23.25], [4.002, 10.166, 21.863], [9.266, 2.086, 18.028], [0.049, 5.831, 14.742], [5.752, 9.054, 22.152], [0.57, 7.53, 19.442], [7.498, 2.392, 21.666], [0.414, 6.186, 17.663], [5.706, 4.69, 18.127], [9.254, 5.242, 23.677], [9.386, 1.024, 20.158], [7.504, 4.919, 21.861], [5.977, 10.186, 14.167], [7.627, 3.597, 13.296], [9.401, 2.494, 14.611], [8.835, 10.483, 16.172], [0.745, 3.878, 14.057], [4.022, 8.937, 17.978], [2.399, 1.509, 11.345], [8.861, 7.316, 15.967], [4.043, 3.222, 15.015], [6.216, 10.502, 16.567], [5.715, 7.695, 15.564], [10.227, 0.406, 14.396], [0.656, 7.599, 15.975], [5.56, 3.404, 20.025], [8.14, 2.182, 16.304], [2.381, 10.318, 17.129], [5.54, 0.468, 12.085], [2.687, 6.688, 16.392], [2.381, 2.908, 20.106], [8.356, 8.638, 13.726], [9.678, 4.033, 12.307]]}, "notes_on_the_results": {"known_limit": "Where our DFT code holds a lanthanide's 4f shell in the core, it uses pslibrary's PAW files with an added f projector. That projector was set by agreement with VASP, so a repeat in VASP isn't wholly independent. "}, "run_times": ["melt and quench of 2 cells with the learned potential PET-MAD, 64 runs (164 atoms): 2,552 to 5,030 s each on 4 vCPUs (AMD EPYC, Intel Xeon).", "r²SCAN relaxation in our DFT code, 128 runs (164 atoms): 147 to 1,136 s each on 16 vCPUs (AMD EPYC, Intel Xeon).", "HSE06 single point in our DFT code, 4 runs (164 atoms): 464 to 1,301 s each on 16 vCPUs (AMD EPYC, Intel Xeon)."]}